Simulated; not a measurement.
{"formula": "BaMg2BiSb", "space_group": "P3m1", "property": "relaxed structure and formation energy", "method": {"name": "r²SCAN+rVV10", "program": "our DFT code", "known_error": "On compounds with a large volume per atom in our tests, it missed measured formation enthalpies by 0.06 eV per atom and volumes by 1.7% on average. Its competing phases and elements may have used one too. Put on one zero, their energies agreed within 0.13 meV per atom in nine of ten, but about one magnetic run in fifty ended in another state."}, "notes": ["A learned potential took the relaxation's first steps, and DFT finished it. No distortion of lower symmetry was looked for, except any that an order of spins or orbitals brings, so the crystal may be unstable against one.", "The values with spin–orbit coupling rest on a further run, with no atom moved. All the others leave it out. In our tests on six compounds, our DFT code and VASP differed by 0.01 eV per atom on average in the coupling's effect on the formation energy.", "The hull is built from a list of measured and predicted phases of these elements, in the same method. Most of those were relaxed by a learned potential and then loosely by DFT, which in a few left the potential's cell as it was.", "Without spin–orbit coupling, which lowers free atoms of Tl, Pb, Bi and Po, the cohesive energy is too high.", "A label such as Mg1 counts that element's sites, in the structure's order.", "Our list of phases has no other structure of this formula, so none was compared.", "Without spin–orbit coupling, the gap in r²SCAN+rVV10 of a compound of Pb, Bi or Po can be far wider than the real one, as it is in PbTe and Bi₂Te₃.", "With spin–orbit coupling a gap in r²SCAN+rVV10 is usually too narrow, so it needn't be nearer the real one than the gap without."], "structure": {"cell": {"a": 4.817, "c": 8.196}, "sites": [["Ba", "1a", 0, 0, 0], ["Mg", "1b", "1/3", "2/3", 0.3712], ["Mg", "1c", "2/3", "1/3", 0.6168], ["Bi", "1b", "1/3", "2/3", 0.7319], ["Sb", "1c", "2/3", "1/3", 0.2647]], "relaxed_in": "r²SCAN+rVV10", "before_relaxation": {"source": "a calculated one from the Open Quantum Materials Database", "space_group": "P3m1", "cell": {"a": 4.869, "c": 8.204}, "sites": [["Ba", "1a", 0, 0, 0], ["Mg", "1b", "1/3", "2/3", 0.3675], ["Mg", "1c", "2/3", "1/3", 0.6185], ["Bi", "1b", "1/3", "2/3", 0.7316], ["Sb", "1c", "2/3", "1/3", 0.2627]]}}, "values": {"formation_energy_eV_per_atom": -0.874, "energy_above_hull_meV_per_atom": 2, "cohesive_energy_eV_per_atom": 3.11, "band_gap_eV": 1.08, "gap_is_direct": false, "least_direct_gap_eV": 1.49, "density_g_per_cm3": 5.21, "volume_Å3_per_atom": 32.95, "magnetic_order": "none", "formation_energy_with_spin_orbit_eV_per_atom": -0.861, "band_gap_with_spin_orbit_eV": 0.61, "least_direct_gap_with_spin_orbit_eV": 1.04, "dimensions_of_bonding": 3, "is_polar": true, "nearest_neighbours_Å": {"Mg–Sb": 2.89, "Mg–Bi": 2.94, "Ba–Sb": 3.53}, "neighbours": {"Ba": "3 Sb at 3.53 Å, 3 Bi at 3.54 Å and 6 Mg (3 at 4.12 and 3 at 4.20 Å)", "Mg1": "3 Sb at 2.92 Å, 1 Bi at 2.96 Å, 3 Mg at 3.43 Å and 3 Ba at 4.12 Å", "Mg2": "1 Sb at 2.89 Å, 3 Bi at 2.94 Å and 3 Mg at 3.43 Å", "Bi": "4 Mg (3 at 2.94 and 1 at 2.96 Å) and 3 Ba at 3.54 Å", "Sb": "4 Mg (1 at 2.89 and 3 at 2.92 Å) and 3 Ba at 3.53 Å"}, "lowest_mixture_of_other_formulas": [{"formula": "BaMg2Bi2", "space_group": "P-3m1", "share_of_atoms": 0.5, "formation_energy_eV_per_atom": -0.792, "structure_is_from": "the Materials Project"}, {"formula": "BaMg2Sb2", "space_group": "P-3m1", "share_of_atoms": 0.5, "formation_energy_eV_per_atom": -0.958, "structure_is_from": "the Materials Project"}], "energy_above_that_mixture_meV_per_atom": 2}, "notes_on_the_results": {"notes": ["The formation energy is relative to bcc Ba, hcp Mg, rhombohedral Bi and rhombohedral Sb.", "No moments survive from a start with parallel spins.", "The band gap is indirect, from Γ to M. The least direct gap lies at Γ."]}, "run_times": {"relaxation_and_ground_state": ["The learned potential PET-MAD, first guess at the structure, which DFT may not use (5 atoms): 9 s on 4 vCPUs (Intel Xeon).", "Our DFT code, r²SCAN+rVV10 single point, 3 runs (5 atoms): from 6 s (48 k-points) to 12 s (288 k-points) on 4 vCPUs (AMD EPYC), summing to 30 s.", "Our DFT code, r²SCAN+rVV10 relaxation (5 atoms, 75 k-points, 5 steps): 11 s on 4 vCPUs (AMD EPYC).", "Our DFT code, r²SCAN+rVV10 single point with band energies, 3 runs (5 atoms, 75 k-points): from 8 s (bands at 27 k-points) to 13 s (bands at 68 k-points) on 4 vCPUs (AMD EPYC), summing to 29 s.", "Our DFT code, r²SCAN+rVV10+SOC single point with band energies (5 atoms, 48 k-points, bands at 10 k-points): 12 s on 4 vCPUs (AMD EPYC).", "Our DFT code, r²SCAN+rVV10+SOC single point with band energies (5 atoms, 48 k-points, with a search for the band edges over many further k-points): 9 s on 16 vCPUs (AMD EPYC).", "Together these used 8.5 vCPU-minutes."]}}